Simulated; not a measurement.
{"property": "formation energy and charge levels of a defect in a 2D semiconductor or insulator", "host": "monolayer PtS₂ (1T)", "formula": "PtS2", "defect": "As on a site of S", "symbol": "As_S", "series": ["Atoms on a site of S, in monolayer PtS₂, with what is put in changing", "Monolayers with As on the site of an anion, with the host changing"], "method": "Plane-wave PAW DFT in our DFT code, on a free-standing monolayer that repeats only in its plane, with no symmetry and no vibrations. r²SCAN+rVV10 made 77 rough relaxations in a cell of 36 sites at one k-point, from different sites, remade bonds, random moves and net spins, and from the lowest neutral shapes among 120 relaxations in the learned potential PET-MAD and in another. r²SCAN+rVV10 relaxed the lowest few at each charge in the main cell of 75 sites at Γ, and HSE06, which has no dispersion here, relaxed the lowest few of those, and each charge's shape at the next. r²SCAN+rVV10 also tried HSE06's lowest. rev-vdW-DF2 relaxed only r²SCAN+rVV10's lowest, or failing that HSE06's. Each of these three functionals has its own lattice, which is held. Forces were brought under 0.025 eV/Å. The charges from −2 to +2 were tried. The screened hybrid is a single point on HSE06's structure. It is r²SCAN with a share of exact exchange that follows the sheet's calculated screening, from 7% at short range to 100% at long range. Spin–orbit coupling is only in the values that name it, which are single points with any moment along the normal. Each listed charge's lowest state in the main cell was tested by our DFT code's search for lower electronic states. A charged cell is corrected to a lone defect by our own form of the dielectric-slab correction (after Komsa and others, Phys. Rev. X 4, 031044), with r²SCAN+rVV10's static polarisabilities and the far atoms' potentials.", "lab_check_and_known_error": "This kind missed its lab check for levels, sites and ionisation energies, and passed it for the type of doping. The levels were measured by tunnelling in Mo and W dichalcogenides on substrates, while these sheets are free, and are themselves uncertain by 0.1 to 0.35 eV. With spin–orbit shifts added, HSE06's one-electron levels missed 21 measured depths by 0.30 eV on average (14% of the gap, against a mark of 10%), mostly by being shallower, and ordered 87% of clearly different pairs rightly. Its charge transition levels missed 12 by 0.29 eV (15%), the screened hybrid's by 0.27 (14%), and both ordered only 55% rightly. HSE06 had the measured type of doping in 24 of 26 cases, and the site, shape or spin in 10 of 14, some of them measured on thicker crystals, and two hosts' ionisation energies missed by 3% on average. Before doubtful measurements were set aside those were 25 of 29, 10 of 15 and, for three hosts, 6%. No formation energy was checked against a measurement. In r²SCAN+rVV10, and mostly in Mo and W dichalcogenides, a cell about twice as large moved formation energies and levels by 0.02 eV on average (under 1% of the mean energy or gap), though a shallow carrier's can move by 0.2. In that functional VASP repeated 49 formation energies to 0.02 eV on average (0.7% of their mean size), and 99 levels to under 0.01 eV (0.3% of the gap). In 59 cases from across this kind, a search with three times the starts found an HSE06 state that was over 0.1 eV lower (4% of a typical gap) at 10 of 195 charges, by up to 0.85 eV, though at none in a Mo or W dichalcogenide.", "definitions": "A defect counts as named while its guests stay near their sites and no other atom leaves its own by most of a bond. Other defects of the same atoms, such as swaps, weren't searched in full. Charge transition levels are thermodynamic, between the lowest shapes and spins found at each charge, and include the weakly screened energy of charging a sheet in vacuum. Of the band gaps, only the screened hybrid's and G₀W₀'s have that energy too, so a level just beyond another method's edge (a negative depth) can be inside a free sheet's gap. The screened hybrid's depths can be a few tenths of an eV too large, as its gap is mostly wider than G₀W₀'s and lacks spin–orbit coupling. A substrate or a dielectric would narrow the gap, and make donors and acceptors shallower. A carrier spreads over the cell if its mean weight on the outer half of the atoms is over 60% of that on all. A charge that is only such a carrier isn't counted, and a method that doesn't hold a charge has no value for its levels. A defect that is positive at mid-gap acts as a donor, and one that is negative as an acceptor, while a neutral one may still be a deep trap. There two charges are given where a level lies within 0.1 eV, and a neutral defect's spread carrier counts as given up. The screening length is 2π times the in-plane polarisability. One-electron levels are Kohn–Sham eigenvalues above that method's valence band, aligned by the far atoms with no charge correction. They're among the ten bands on either side of the last filled one, less those that spread over the cell. Without spin or spin–orbit coupling each holds two electrons. HSE06's solid reservoirs have r²SCAN+rVV10's cells, which are scaled to its own minimum unless they hold layers, chains or molecules. In a limit that is rich in one of the host's elements, the monolayer sets the other's, and no further compound is considered. A method in which the monolayer is unstable against its elements has no such limits. Heights count from the bent sheet, and nearest atoms are in Å from the defect's middle, with z along the normal. Moments are Hirshfeld's. A small v is a vacancy.", "notes": ["HSE06 suits metals poorly, so its formation energies that rest on metallic Pt are less sure, though the levels don't rest on that. In HSE06, r²SCAN+rVV10 and rev-vdW-DF2 that metal has a cohesion of about 4.9, 6.1 and 5.9 eV an atom.", "In r²SCAN+rVV10 the level to the charge +2 lies well inside the valence band, and isn't listed.", "At the charge -2, r²SCAN+rVV10 didn't hold a further electron at the defect.", "In HSE06 the charge +1 is stable over less than 0.15 eV, which is within the method's error."], "host_values": {"lattice_constants_Å": {"HSE06": [3.525], "r²SCAN+rVV10": [3.524], "rev-vdW-DF2": [3.551]}, "bonds_in_HSE06_Å": {"Pt–S": [2.38]}, "band_gap_eV": {"HSE06": 2.69, "screened hybrid": 3.16, "r²SCAN+rVV10": 2.06, "rev-vdW-DF2": 1.76, "r²SCAN+rVV10 with spin–orbit coupling": 2.02, "G₀W₀ from r²SCAN, on HSE06's structure": 3.03}, "valence_band_from_the_vacuum_eV": {"HSE06": -7.02, "screened hybrid": -7.26, "r²SCAN+rVV10": -6.68, "rev-vdW-DF2": -6.56, "r²SCAN+rVV10 with spin–orbit coupling": -6.6}, "static_screening_length_in_r²SCAN+rVV10_Å": 37.1, "carriers_trapped_by_the_perfect_sheet": {"about": "In the same cells and methods, the sheet with no defect was searched for a pair of holes or of electrons that traps itself, from joined atoms and broken bonds, and in HSE06 for a single carrier, from a few distortions. A positive depth means that they are lower trapped than in the band, and a negative one that the state is metastable. No barrier to trapping was calculated, and none of this was checked against a measurement.", "states": [{"carriers": "an electron", "structure_in_HSE06": "No bond is made or broken. The largest moment is 0.37 μB, on Pt.", "transition": "(0/-1)", "below_the_conduction_band_eV": {"HSE06": -0.29, "screened hybrid": 0.0}}, {"carriers": "a hole", "structure_in_HSE06": "No bond is made or broken. The largest moment is 0.27 μB, on S.", "transition": "(+1/0)", "above_the_valence_band_eV": {"HSE06": -0.38}}]}, "formation_energy_eV_per_formula_unit": {"HSE06": -1.43, "r²SCAN+rVV10": -1.1, "rev-vdW-DF2": -0.99}}, "formation_energy_when_neutral_eV": {"from solid As (R-3m) and α-S": {"HSE06": 1.28, "r²SCAN+rVV10": 1.31, "rev-vdW-DF2": 1.24}, "on the two limits": "They are lower bounds, since a guest's own compounds with the host's elements may form first, which can raise them by several eV.", "Pt-rich, with As from solid As (R-3m)": {"HSE06": 0.56, "r²SCAN+rVV10": 0.76, "rev-vdW-DF2": 0.75}, "S-rich, with As from solid As (R-3m)": {"HSE06": 1.28, "r²SCAN+rVV10": 1.31, "rev-vdW-DF2": 1.24}}, "charge_with_the_Fermi_level_at_mid_gap": {"HSE06": "0 or -1", "screened hybrid": "0 or -1", "r²SCAN+rVV10": "0 or -1", "rev-vdW-DF2": "0 or -1"}, "charges_stable_within_the_gap": {"HSE06": [1, 0, -1], "screened hybrid": [1, 0, -1]}, "charge_transition_levels": [{"transition": "(+1/0)", "from_the_vacuum_eV": {"HSE06": -6.91, "screened hybrid": -6.9, "r²SCAN+rVV10": -6.77, "rev-vdW-DF2": -6.66, "r²SCAN+rVV10 with spin–orbit coupling": -6.73}, "above_the_valence_band_eV": {"HSE06": 0.11, "screened hybrid": 0.37, "r²SCAN+rVV10": -0.09, "rev-vdW-DF2": -0.1, "r²SCAN+rVV10 with spin–orbit coupling": -0.13}, "below_the_conduction_band_eV": {"HSE06": 2.58, "screened hybrid": 2.79, "r²SCAN+rVV10": 2.15, "rev-vdW-DF2": 1.86, "r²SCAN+rVV10 with spin–orbit coupling": 2.15}}, {"transition": "(0/-1)", "from_the_vacuum_eV": {"HSE06": -5.77, "screened hybrid": -5.76, "r²SCAN+rVV10": -5.69, "rev-vdW-DF2": -5.69, "r²SCAN+rVV10 with spin–orbit coupling": -5.64}, "above_the_valence_band_eV": {"HSE06": 1.25, "screened hybrid": 1.51, "r²SCAN+rVV10": 0.99, "rev-vdW-DF2": 0.87, "r²SCAN+rVV10 with spin–orbit coupling": 0.96}, "below_the_conduction_band_eV": {"HSE06": 1.44, "screened hybrid": 1.65, "r²SCAN+rVV10": 1.07, "rev-vdW-DF2": 0.89, "r²SCAN+rVV10 with spin–orbit coupling": 1.06}}], "agreement_of_the_methods": "HSE06, r²SCAN+rVV10 and rev-vdW-DF2 agree on the sign of the formation energy from the elements, and span 0.07 eV, or 5% of the largest. HSE06, screened hybrid, r²SCAN+rVV10 and rev-vdW-DF2 agree on its charge at mid-gap, though a level lies close to there. From the vacuum, the 4 functionals' (+1/0) levels span 0.25 eV, or 9% of HSE06's gap. From the vacuum, the 4 functionals' (0/-1) levels span 0.08 eV, or 3% of HSE06's gap.", "states": [{"charge": 1, "method": "HSE06", "net_spin_μB": 0, "structure": "One As lies 0.19 Å inwards from a site of S, with 3 Pt at 2.36 Å.", "Bader_charges_e": ["As +0.63"], "one_electron_levels_in_the_gap_eV": {"HSE06": ["0.88: empty, 43% on S, 33% on As, 25% on Pt", "2.63: empty, 57% on S, 40% on Pt"], "r²SCAN+rVV10 with spin–orbit coupling": ["0.39 (×2): empty", "2.00 (×2): empty"]}, "charge_correction_eV": 0.84, "nearest_atoms": ["As 0.00 0.00 1.11", "Pt 0.00 -2.14 0.12", "Pt -1.85 1.07 0.12", "Pt 1.85 1.07 0.12", "S 0.00 2.03 -1.09", "S -1.76 -1.01 -1.09", "S 1.76 -1.01 -1.09", "S -1.78 -3.13 1.29", "S -1.82 3.11 1.29", "S 1.78 -3.13 1.29", "S 3.60 0.02 1.29", "S 1.82 3.11 1.29", "S -3.60 0.02 1.29"], "next_states_found": [{"higher_by_eV": {"HSE06": 0.15}, "net_spin_μB": 2, "structure": "One As lies 0.30 Å outwards from a site of S, with 3 Pt at 2.51 Å."}, {"higher_by_eV": {"HSE06": 0.16}, "net_spin_μB": 0, "structure": "One As lies 0.31 Å outwards and 0.16 Å sideways from a site of S, with 3 Pt at 2.42 and 2.57 (×2) Å."}]}, {"charge": 0, "method": "HSE06", "net_spin_μB": 1, "structure": "One As lies on a site of S, with 3 Pt at 2.41 Å.", "largest_moments_μB": ["As 0.42", "S 0.08", "S 0.08", "S 0.08", "Pt 0.06", "Pt 0.06", "Pt 0.06"], "Bader_charges_e": ["As +0.49"], "one_electron_levels_in_the_gap_eV": {"HSE06": ["0.07 (×2): up, filled, 70% on S, 19% on Pt, 10% on As", "0.22: up, filled, 56% on S, 25% on As, 19% on Pt", "0.21 (×2): down, filled, 67% on S, 20% on Pt, 13% on As", "1.20: down, empty, 40% on S, 34% on As, 26% on Pt"], "r²SCAN+rVV10 with spin–orbit coupling": ["0.12: filled", "0.21 (×2): filled", "0.65: empty"]}, "nearest_atoms": ["As 0.00 0.00 1.27", "Pt 0.00 -2.10 0.08", "Pt 1.82 1.05 0.08", "Pt -1.82 1.05 0.08", "S 0.00 2.02 -1.12", "S -1.75 -1.01 -1.12", "S 1.75 -1.01 -1.12", "S 1.78 -3.10 1.27", "S 3.58 0.01 1.26", "S 1.80 3.09 1.26", "S -1.78 -3.10 1.27", "S -1.80 3.09 1.26", "S -3.58 0.01 1.26"], "next_states_found": [{"higher_by_eV": {"HSE06": 0.19}, "net_spin_μB": 1, "structure": "One As lies 0.22 Å outwards and 0.07 Å sideways from a site of S, with 3 Pt at 2.44, 2.51 and 2.54 Å."}]}, {"charge": -1, "method": "HSE06", "net_spin_μB": 0, "structure": "One As lies 0.13 Å outwards from a site of S, with 3 Pt at 2.47 Å.", "Bader_charges_e": ["As +0.41"], "one_electron_levels_in_the_gap_eV": {"HSE06": ["0.00 (×2): filled, 74% on S, 25% on Pt", "0.45 (×2): filled, 63% on S, 23% on Pt, 14% on As", "0.56: filled, 49% on S, 30% on As, 21% on Pt"], "r²SCAN+rVV10 with spin–orbit coupling": ["0.03 (×2): filled", "0.09 (×2): filled", "0.26 (×2): filled", "0.51 (×4): filled"]}, "charge_correction_eV": 0.79, "nearest_atoms": ["As 0.00 0.00 1.37", "Pt 0.00 -2.06 0.02", "Pt -1.78 1.03 0.02", "Pt 1.78 1.03 0.02", "S 1.74 -1.01 -1.17", "S 0.00 2.01 -1.17", "S -1.74 -1.00 -1.17", "S 3.55 0.01 1.22", "S -3.55 0.01 1.22", "S -1.78 3.07 1.22", "S 1.77 -3.08 1.22", "S 1.78 3.07 1.22", "S -1.77 -3.08 1.22"]}], "lowest_neutral_shapes_of_the_search": [{"method": "r²SCAN+rVV10, roughly, in the small cell", "above_the_lowest_eV": 0.0, "net_spin_μB": 1, "structure": "One As lies on a site of S, with 3 Pt at 2.42 Å."}, {"method": "r²SCAN+rVV10, roughly, in the small cell", "above_the_lowest_eV": 0.04, "net_spin_μB": 1, "structure": "One As lies 0.21 Å outwards from a site of S, with 3 Pt at 2.45 and 2.51 (×2) Å."}, {"method": "r²SCAN+rVV10, roughly, in the small cell", "above_the_lowest_eV": 2.2, "net_spin_μB": 1, "structure": "One Pt lies 1.20 Å along the normal and 0.35 Å sideways from a site of Pt, with 3 S at 2.26 (×2) and 2.34 Å and 1 As at 2.45 Å. From it, that site's other neighbours are 2 S at 3.52 and 3.57 Å. One As lies 0.26 Å inwards and 0.55 Å sideways from a site of S, with 3 Pt at 2.45 and 2.54 (×2) Å. Those two sites are 2.38 Å apart."}], "run_times": ["r²SCAN+rVV10 single point in our DFT code (36 atoms): 13 s on 4 vCPUs (AMD EPYC).", "r²SCAN+rVV10 rough relaxations of the search, up to eight in turn, in our DFT code, 17 runs (36 atoms): 26 to 1,093 s each on 4 vCPUs (AMD EPYC, Intel Xeon).", "relaxations with a learned potential, and not DFT (36 atoms): 8 s on one shared H100.", "relaxations with the learned potential PET-MAD, and not DFT (36 atoms): 79 s on 16 vCPUs (AMD EPYC).", "r²SCAN+rVV10 single point in our DFT code, 5 runs (75 atoms): 23 to 121 s each on 16 vCPUs (AMD EPYC, AMD EPYC 9755, Intel Xeon).", "r²SCAN+rVV10 relaxation in our DFT code, 9 runs (75 atoms): 70 to 271 s each on 16 vCPUs (AMD EPYC, Intel Xeon).", "HSE06 single point in our DFT code (75 atoms): 12 s on one H200.", "HSE06 relaxation in our DFT code, 7 runs (75 atoms): 10 to 51 s each on one H100.", "HSE06 search for a lower electronic state in our DFT code, 3 runs (75 atoms): 28 to 37 s each on one H100.", "r²SCAN+rVV10 search for a lower electronic state in our DFT code, 4 runs (75 atoms): 125 to 547 s each on 16 vCPUs (AMD EPYC, Intel Xeon).", "screened hybrid single point in our DFT code (75 atoms): 20 s on one H200.", "screened hybrid single point with a search for a lower electronic state in our DFT code, 3 runs (75 atoms): 30 to 62 s each on one H100.", "rev-vdW-DF2 single point in our DFT code (75 atoms): 12 s on 16 vCPUs (AMD EPYC).", "rev-vdW-DF2 relaxation with a search for a lower electronic state in our DFT code, 3 runs (75 atoms): 62 to 262 s each on 16 vCPUs (Intel Xeon).", "r²SCAN+rVV10 spin–orbit single point in our DFT code (75 atoms): 12 s on one H200.", "r²SCAN+rVV10 spin–orbit single point with a search for a lower electronic state in our DFT code, 3 runs (75 atoms): 14 to 23 s each on one H100."]}